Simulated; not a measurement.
{"formula": "CuV2S4", "space_group": "Fd-3m", "property": "relaxed structure and ground state", "method": {"name": "r²SCAN+D3", "program": "dft", "in_general": "The crystal is relaxed with density functional theory in a plane-wave PAW code, using r²SCAN+D3, with spin. That is r²SCAN, a meta-GGA functional, with the D3(BJ) correction for dispersion forces. DFT starts from a learned potential's guess (PET-MAD or PET-OMat) where that lies near the starting structure, and from the starting structure too where the guess goes far. A few collinear magnetic orders are tried wherever a moment survives, and the relaxation keeps the starting symmetry unless such an order lowers it. All this is at 0 K, for perfectly ordered crystals, without zero-point energy, spin–orbit coupling or a Hubbard U. D3 adds an attraction between pairs of atoms, whose strength goes by their elements and their numbers of neighbours. It is used with Becke–Johnson damping and without its three-body term. D4 has one, but its pair terms differ too, since they depend on charges and have other fitted numbers. In the binding between layers, chains or molecules, that difference outweighed the triples in about half of 38 crystals that we compared. For some elements the pairs' strength can change abruptly with the number of neighbours, which put steps of up to 75 meV per atom in the energies of their measured crystals as we scaled the cells. Such steps turned up with Cr, Mn, Fe, Co, Ni, Ge, Mo, Tc, Ru, Pd, In, Sn, W, Re, Tl and Pb, though seldom with some of them.", "caveats": ["In our tests, without D3, r²SCAN made most magnetic metals' net moments too large, a few by over half. A weak moment can be several times too large, and even a large one may not be real.", "The ground state's runs didn't search the filling of the open d or f shell, so a state of lower energy, perhaps with a gap, may have been missed."]}, "notes": ["The V ions lie on a symmetry axis with their d level partly filled, and no run started from a Jahn–Teller distortion that alternates from ion to ion. So r²SCAN+D3 could have missed a gap that needs such a distortion, or an order of the orbitals or charges.", "In our tests, without D3, r²SCAN made most magnetic metals' net moments too large, a few by over half. A weak moment can be several times too large, and even a large one may not be real."], "values": {"volume_Å3_per_atom": 16.8, "density_g_per_cm3": 4.15, "formation_energy_eV_per_atom": -0.993, "band_gap_eV": 0.0, "magnetic_order": "ferromagnetic", "net_spin_moment_μB_per_formula_unit": 3.0, "largest_atomic_spin_moment_μB": 1.45}, "structure": {"origin_choice": 2, "cell": {"a": 9.798}, "sites": [["Cu", "8a", 0.125, 0.125, 0.125], ["V", "16d", 0.5, 0.5, 0.5], ["S", "32e", 0.2555, 0.2555, 0.2555]], "relaxed_in": "r²SCAN+D3", "starting_structure": "a calculated one from the Materials Project", "before_relaxation": {"space_group": "Fd-3m", "origin_choice": 2, "cell": {"a": 9.872}, "sites": [["Cu", "8a", 0.125, 0.125, 0.125], ["V", "16d", 0.5, 0.5, 0.5], ["S", "32e", 0.2561, 0.2561, 0.2561]]}}, "notes_on_the_results": {"notes": ["Relaxed CuV₂S₄: space group Fd-3m, 14 atoms in the primitive cell, 16.80 Å³ per atom, 4.15 g/cm³", "Neighbours: Cu has 4 S at 2.21 Å [CuS₄ tetrahedron]. V has 6 S at 2.40 Å [VS₆ octahedron]. S has 1 Cu at 2.21 Å and 3 V at 2.40 Å. The shortest V–V distance is 3.46 Å.", "Formation energy: −0.993 eV per atom, from fcc Cu (space group Fm-3m), bcc V (space group Im-3m) and orthorhombic S₈ (space group Fddd).", "Magnetism: ferromagnetic, with a net moment of 3.00 μB per formula unit (μ₀M = 0.297 T). The moments within atomic spheres, whose radii are about 0.4 of each atom's shortest bond and so grow with it, are Cu −0.11, V 1.45, S −0.07 μB.", "This is the lowest state found from six collinear starts. On the structure relaxed from parallel spins, rougher runs with fewer k-points give the states these energies in meV per V, by the share of V–V pairs that are opposed: parallel, 0; 2/3 at 3.46 Å and 2/3 at 6.00 Å, +12.7; 1/4 at 3.46 Å and half at 6.00 Å, +24; 1/3 at 3.46 Å and 2/3 at 6.00 Å, +26. With each relaxed and with the full k-points, the best other state lies 8.6 meV per V higher. The list leaves out further states, from +35 up.", "Band gap (r²SCAN+D3): none, so it is a metal. The density of states at the Fermi level, averaged over about 0.1 eV, is 0.51 per eV per atom. Its spin polarisation is 99%, in favour of the majority spin. It is on the verge of being a half-metal, and isn't counted as one: the minority spin has a gap of 0.29 eV, with the Fermi level within 0.05 eV of its lower edge."]}, "run_times": {"this_calculation": ["r²SCAN+D3 single point, 6 runs (14 atoms): from 6 s (5×5×5 k-mesh, light settings) to 22 s (5×5×5 k-mesh, spin-polarised, light settings) on 4 vCPUs (Intel Xeon), summing to 88 s.", "r²SCAN+D3 single point, 4 runs (spin-polarised): from 19 s (28 atoms, 108 k-points, light settings) to 23 s (14 atoms, 7×7×7 k-mesh) on 16 vCPUs (AMD EPYC), summing to 87 s.", "r²SCAN+D3 relaxation, 2 runs (14 atoms, 6×6×6 k-mesh, spin-polarised, 5 steps): 11 to 20 s each on 16 vCPUs (AMD EPYC).", "r²SCAN+D3 single point with band energies (14 atoms, 7×7×7 k-mesh, bands at 45 k-points, spin-polarised): 22 s on 16 vCPUs (Intel Xeon).", "r²SCAN+D3 single point with band energies (14 atoms, 7×7×7 k-mesh, bands at 2 k-points, spin-polarised): 35 s on 4 vCPUs (Intel Xeon).", "s-dftd3, D3 dispersion energies at several volumes (14 atoms): 2 s on 4 vCPUs (AMD EPYC).", "Together these used 46 vCPU-minutes."]}}